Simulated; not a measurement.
{"formula": "Li2In2SiS6", "space_group": "Cc", "property": "the gap, split-off energies, and Rashba and valley splittings of an insulator", "method": {"name": "a study of the band edges with spin–orbit coupling, starting from the crystal as relaxed in r²SCAN", "program": "dft", "settings": {"functional": "r2SCAN"}, "run_in": "r²SCAN with spin–orbit coupling", "as_run": ["The DFT code calculated the crystal again in r²SCAN with spin–orbit coupling, self-consistently and with no atom moved."], "in_general": "The DFT code finds the band edges self-consistently with spin–orbit coupling, on the ground state's structure. A Rashba or other linear coefficient is half the slope at which the spins' branches part, from where time reversal joins them. In r²SCAN, split-off energies lie typically 5% under the measurements in Carrier and Wei (arXiv:cond-mat/0403409). One giant Rashba splitting matches Sakano's photoemission (arXiv:1205.3005). The gaps are too narrow. The DFT code gives the levels and spins. Our own scripts take their differences and slopes, and take the crystal field out of a split-off energy by Hopfield's model."}, "notes": ["The DFT code calculated the crystal again in r²SCAN with spin–orbit coupling, self-consistently and with no atom moved."], "values": {"band_gap_with_spin–orbit_coupling_in_r²SCAN_in_eV": 2.65, "split-off_energy_of_the_valence_edge_in_r²SCAN_in_eV": null, "spin_splitting_at_the_valence_edge_in_r²SCAN_in_meV": 0, "linear_coefficient_of_the_valence_edge's_spin_splitting_in_r²SCAN_in_eV_Å": 0.02, "share_of_Rashba's_pattern_in_the_valence_edge's_spins_in_r²SCAN_in_%": 0, "share_of_the_valence_edge's_spins_on_one_axis_in_r²SCAN_in_%": null, "overall_share_of_the_valence_edge's_spins_on_one_axis_in_r²SCAN_in_%": null, "split-off_energy_of_the_conduction_edge_in_r²SCAN_in_eV": null, "spin_splitting_at_the_conduction_edge_in_r²SCAN_in_meV": 0, "linear_coefficient_of_the_conduction_edge's_spin_splitting_in_r²SCAN_in_eV_Å": 0.01, "share_of_Rashba's_pattern_in_the_conduction_edge's_spins_in_r²SCAN_in_%": 0, "share_of_the_conduction_edge's_spins_on_one_axis_in_r²SCAN_in_%": null, "overall_share_of_the_conduction_edge's_spins_on_one_axis_in_r²SCAN_in_%": null, "valley_splitting_of_the_valence_edge_in_r²SCAN_in_meV": 0}, "structure": {"cell": {"a": 12.17, "b": 7.077, "c": 12.15, "beta": 110.04}, "sites": [["Li", "4a", 0, 0.101, 0], ["Li", "4a", 0.2082, 0.2937, 0.6599], ["In", "4a", 0.0218, 0.4022, 0.3093], ["In", "4a", 0.344, 0.0694, 0.0046], ["Si", "4a", 0.2741, 0.2322, 0.2483], ["S", "4a", 0.0159, 0.2545, 0.4916], ["S", "4a", 0.2007, 0.2563, 0.0638], ["S", "4a", 0.2065, 0.0142, 0.7998], ["S", "4a", 0.2259, 0.4768, 0.3226], ["S", "4a", 0.3953, 0.2293, 0.6189], ["S", "4a", 0.4587, 0.2428, 0.3046]], "relaxed_in": "r²SCAN", "starting_structure": "a measured one from the Crystallography Open Database"}, "notes_on_the_results": {"notes": ["Band gap with the coupling: 2.65 eV, direct, at Γ, against 2.65 eV without it.", "Without the coupling, neither edge is a threefold level that lies clear of the other bands, so no split-off energy is given.", "Spins at the valence edge: the band's two branches lie within 1 meV of each other. Near Γ they have no splitting that is linear in k, or one with a coefficient under 0.05 eV Å. The fit gives about 0.017, which is too small for this tool to resolve.", "Spins at the conduction edge: the band's two branches lie within 1 meV of each other. Near Γ they have no splitting that is linear in k, or one with a coefficient under 0.05 eV Å. The fit gives about 0.008, which is too small for this tool to resolve."]}, "run_times": {"this_calculation": ["r²SCAN+SOC single point with band energies (22 atoms, 24 k-points, with a search for the band edges over many further k-points): 1.8 min on 16 vCPUs (AMD EPYC)."]}}